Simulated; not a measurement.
{"formula": "Ca2Mg2PuN4", "space_group": "C2/m", "property": "altermagnetism and spin splitting", "method": {"name": "r²SCAN", "program": "dft", "known_error": "Its classing of a given order agreed with a second analysis for all 137 antiferromagnets in our tests, so it is as sure as the calculated order and structure."}, "notes": ["The values leave out spin–orbit coupling.", "The remaining notes are on the crystal's structure and ground state.", "A partly filled 5f shell has several states in r²SCAN, and a calculation can end in one that is up to 0.1 eV per atom above the lowest, with another gap and another ranking of the magnetic orders.", "The moments on plutonium are the spins alone, without the orbital moment, which opposes the spin and is usually as large or larger. The real moments on plutonium, and their order, may be quite different, or they may vanish.", "r²SCAN puts the filled 5f levels of plutonium too high and the empty ones too low, so the real gap may be much wider than r²SCAN's.", "The ground state's two gaps alone don't show whether spin–orbit coupling has inverted the bands.", "With spin–orbit coupling a gap in r²SCAN is usually too narrow, unless the bands are inverted, so it needn't be nearer the real one than the gap without.", "r²SCAN can choose the wrong magnetic order, or give one to a crystal that really has none."], "structure": {"cell": {"a": 11.598, "b": 3.483, "c": 8.46, "beta": 127.02}, "sites": [["Ca", "4i", 0.1811, 0, 0.79], ["Mg", "4i", 0.3587, 0, 0.6275], ["Pu", "2a", 0, 0, 0], ["N", "4i", 0.2238, 0, 0.3156], ["N", "4i", 0.4251, 0, 0.1131]], "relaxed_in": "r²SCAN", "starting_structure": "a calculated one from the Alexandria database"}, "values": {"is_altermagnet": false, "largest_spin_moment_within_a_sphere_μB": 3.6}, "ground_state": {"method": "r²SCAN", "program": "dft", "energy_above_hull_meV_per_atom": 29, "magnetic_order": "antiferromagnetic"}, "notes_on_the_results": {"notes": ["In the calculated order, spins are opposed in all of the Pu–Pu pairs at 3.48 Å. The real crystal's pattern can be another.", "It isn't an altermagnet, since a translation takes one spin's atoms to the other's, which makes the two spins' bands the same at every k-point. None of the orders that were searched is one."]}}